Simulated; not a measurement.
{"material": "amorphous SiO₂/largely crystalline HfO₂ with an oxide layer of 75% Dy and 25% Y", "family": "dipole layers between amorphous silica and largely crystalline hafnia", "design": {"dopant": "Y", "codopant": "Dy", "share": 75}, "added_cations_1e14_per_cm2": {"Dy": 5.44, "Y": 1.81}, "method": "Learned potentials made this structure. NEP89 quenched the two films, and PET-MAD relaxed them, and then, with every mass set to 25 u, melted the middle of the stack at 5000 K, held it at 3200 K for 4.5 ps, cooled it to 1400 K in 9 ps and then to 100 K, and relaxed it. r²SCAN in our DFT code at 500 eV (PAW, Γ point, dipole correction) then relaxed it for up to 12 steps, towards 0.12 eV/Å. Atoms tagged 0 stayed where the potentials put them, and those tagged 2 moved as one body. The undoped stacks' and crystalline oxides' values were calculated beforehand in our DFT code, with the same PAW files. A threshold shift is the vacuum step of a blank, which is the same stack with a layer of HfO₂, less this stack's. The learned potential is poor for open 4f shells, so it melted Y in place of Dy, and only the DFT relaxation tells the two apart. There Dy is trivalent, with its 4f electrons held in the core, so their levels are left out of the gap.", "check_against_measurements": "This method missed its check: for six elements, differences between mean shifts were 0.32 V off, where 0.25 was allowed and predicting no change gives 0.44. That supports a large change's direction, and not its size. The other quantities are unchecked. Measured with Dy alone, in other stacks: about −0.25 V from a 1 nm cap, of which an unknown share reached the interface (Van Elshocht et al., Journal of Vacuum Science and Technology B 27, 209, 2009). Measured with Y alone, in other stacks: −0.14 V for 0.1 nm of its oxide, and −0.22 V for 0.7 nm (Zheng et al., IEEE Transactions on Electron Devices, 2022).", "limits": "There is no silicon channel, gate metal or fixed charge, and the layer was put at the interface by hand. The potentials have no explicit long-range electrostatics. PET-MAD's energies favour large dipoles more than r²SCAN's do, so it probably exaggerates differences between layers. The slab's free faces can set its gap. The melt's height is fixed by an assumed volume for each oxide, which the added thickness mostly repeats.", "note": "This is one small glass. Its step scatters from glass to glass by 0.6 to 1.2 V, depending on the layer, so only the mean of many is a prediction. A state's shares are as our DFT code divides it among the atoms, and another division would give other shares.", "caution": "Some of these results are doubtful; see the notes after them.", "zero_of_the_shifts": "The blank only adds HfO₂ to HfO₂, which should shift nothing, yet its vacuum step lies 0.26 ± 0.05 V from that of the stack with no layer, for an unknown cause. So the zero of these shifts is unsure by about that much, and those from the blank were mostly more negative than the measured ones.", "threshold_shift_of_all_cells_V": {"mean": -0.321, "standard_error": 0.068, "cells": 128, "mean_from_the_stack_with_no_layer": -0.056}, "r2SCAN": {"vacuum_step_hafnia_less_silica_eV": -1.707, "slab_gap_eV": 3.397, "highest_filled_state_shares": {"O": 0.92, "Si": 0.0, "Hf": 0.01, "Dy": 0.07, "Y": 0.0}, "lowest_empty_state_shares": {"O": 0.41, "Si": 0.0, "Hf": 0.59, "Dy": 0.0, "Y": 0.0}, "threshold_shift_V": -0.189, "largest_force_left_eV_per_angstrom": 0.073, "dopants": {"Dy": {"effective_coordination_number": 5.03, "oxygen_bond_angstrom": 2.216, "share_of_its_oxygens_on_Si": 0.4, "share_of_its_oxygens_on_Hf": 0.56}, "Y": {"effective_coordination_number": 6.21, "oxygen_bond_angstrom": 2.296, "share_of_its_oxygens_on_Si": 0.27, "share_of_its_oxygens_on_Hf": 0.73}}, "Si_O_Si_bridges": 42, "oxygens_on_one_Si": 12, "O_O_bonds": 0}, "structure_from_the_learned_potentials": {"cell_angstrom": [10.5, 10.5, 29.0], "elements": "O O O O Si Si O Si Si Si Si O O Si O O O O Si O O O Si O O O Si Si O Si Si Si Si O O O O Si O O O Si O Si O O O O Si O O O O O O Si Si O Si O O O O O Si O O O O Si O O Hf O O O O O O O O O O O O O O Hf O Hf O Hf O O Hf O O O O O Hf Hf O Hf O O O O O Hf O Hf Hf Hf O Hf O Hf O Hf O O O O O O Hf Hf Hf O Hf O O O Hf Hf Hf O O O O Hf Hf O Dy O O O Dy Dy Y O O Dy Y O Dy O O Dy O O O O", "tags": "11100110101111110100100100100100010101110111101110000011010011101010010111211112112221122211221212112121222222211222121212121112221211212112111211111111111111111111", "positions_angstrom": [[1.649, 4.274, 11.002], [0.738, 6.884, 13.02], [3.307, 2.258, 11.748], [1.158, 9.436, 7.172], [10.282, 9.322, 7.978], [7.539, 6.826, 11.762], [2.472, 0.136, 13.289], [3.871, 9.848, 6.486], [2.341, 3.509, 12.222], [7.702, 5.45, 6.438], [4.159, 0.074, 9.352], [5.596, 6.351, 15.315], [0.93, 6.692, 10.343], [5.636, 10.295, 13.982], [8.102, 5.906, 15.834], [0.037, 4.541, 14.118], [6.388, 6.367, 6.239], [5.498, 9.87, 9.94], [8.786, 3.986, 8.831], [4.925, 8.612, 6.316], [10.234, 4.6, 9.196], [4.45, 1.598, 8.808], [5.206, 7.167, 7.0], [10.464, 8.948, 11.876], [5.641, 7.363, 8.564], [8.546, 9.056, 5.398], [6.898, 5.699, 14.707], [4.771, 2.083, 7.295], [7.656, 3.997, 5.704], [1.134, 5.171, 9.756], [1.164, 9.407, 5.56], [3.706, 4.853, 7.895], [9.131, 0.048, 5.802], [4.688, 5.063, 9.228], [3.899, 6.18, 6.959], [8.12, 3.245, 10.072], [9.299, 10.493, 7.431], [10.311, 3.063, 13.515], [7.092, 8.347, 11.406], [6.776, 4.124, 14.369], [9.624, 7.906, 7.518], [10.235, 10.304, 10.922], [4.683, 7.487, 10.883], [8.233, 2.194, 11.318], [3.16, 4.466, 13.229], [0.422, 7.996, 5.152], [3.16, 10.465, 10.606], [6.662, 5.863, 10.748], [5.397, 6.404, 9.859], [3.931, 3.467, 7.063], [6.352, 2.299, 7.162], [4.395, 0.877, 6.252], [0.125, 0.099, 5.095], [2.744, 9.601, 5.302], [0.404, 6.136, 16.05], [2.47, 0.789, 11.815], [9.46, 7.758, 5.882], [4.946, 9.576, 15.276], [7.792, 2.586, 6.509], [8.871, 6.288, 5.662], [7.322, 6.476, 13.308], [6.762, 2.094, 11.899], [9.091, 6.677, 11.37], [8.246, 1.367, 5.519], [5.557, 8.865, 11.232], [8.867, 2.793, 7.72], [0.927, 0.822, 11.269], [2.251, 5.004, 8.594], [7.91, 5.144, 8.044], [0.065, 7.267, 11.623], [3.472, 9.816, 8.074], [10.444, 9.541, 9.526], [1.865, 5.694, 14.489], [0.407, 7.888, 17.967], [1.454, 9.456, 23.902], [6.143, 0.834, 18.63], [2.121, 9.414, 16.169], [0.422, 5.96, 19.699], [5.617, 6.016, 20.072], [6.697, 5.957, 23.905], [5.791, 7.633, 18.099], [9.935, 9.239, 14.955], [1.769, 7.705, 22.086], [9.512, 9.46, 23.853], [9.508, 5.965, 23.86], [8.027, 9.656, 16.97], [2.311, 2.461, 16.081], [5.549, 0.708, 23.474], [4.299, 4.215, 21.892], [8.141, 5.961, 22.383], [5.557, 9.326, 20.043], [4.344, 7.667, 19.75], [4.299, 0.708, 21.887], [7.025, 4.21, 22.089], [7.028, 5.915, 18.702], [7.024, 0.709, 22.089], [3.138, 6.058, 20.344], [4.255, 5.968, 23.85], [8.366, 5.9, 20.295], [2.868, 4.448, 18.437], [5.553, 4.209, 23.477], [4.399, 0.509, 19.736], [7.023, 7.71, 22.092], [4.241, 4.4, 19.795], [1.772, 0.708, 22.085], [9.551, 0.709, 21.899], [9.511, 2.459, 23.854], [6.698, 9.46, 23.905], [1.77, 4.212, 22.08], [2.887, 9.457, 22.369], [4.256, 9.46, 23.842], [9.99, 0.7, 19.831], [1.791, 9.464, 18.209], [0.306, 0.707, 23.48], [9.55, 4.212, 21.9], [5.549, 7.709, 23.478], [0.468, 9.414, 20.023], [0.307, 4.208, 23.481], [8.326, 7.523, 18.418], [0.304, 7.706, 23.484], [3.061, 9.446, 20.137], [1.453, 5.954, 23.903], [8.406, 9.602, 20.085], [1.454, 2.461, 23.896], [2.819, 7.41, 14.294], [3.582, 2.417, 20.112], [7.201, 2.55, 18.406], [2.89, 5.959, 22.372], [8.139, 9.459, 22.381], [4.256, 2.46, 23.841], [9.865, 4.23, 19.711], [6.698, 2.459, 23.901], [7.21, 10.406, 13.999], [2.871, 5.705, 16.204], [8.141, 2.459, 22.38], [9.864, 7.694, 19.789], [2.888, 2.461, 22.367], [5.83, 4.024, 18.512], [8.367, 2.303, 20.048], [9.552, 7.706, 21.899], [8.372, 4.389, 18.27], [1.597, 5.949, 17.748], [7.042, 9.271, 18.595], [4.298, 7.708, 21.889], [1.93, 2.476, 18.115], [4.956, 1.311, 14.125], [3.022, 7.647, 18.152], [0.369, 4.14, 17.843], [4.133, 7.648, 16.038], [3.25, 0.734, 15.507], [9.444, 4.081, 16.122], [5.093, 9.568, 12.6], [0.443, 2.493, 19.997], [1.304, 8.909, 13.997], [9.317, 7.755, 16.327], [3.292, 0.501, 18.045], [8.66, 0.476, 15.372], [0.475, 0.584, 18.082], [8.16, 2.205, 16.8], [5.398, 3.108, 13.093], [9.826, 2.222, 14.782], [9.277, 2.95, 12.301], [1.278, 2.616, 13.031], [8.885, 0.696, 10.977]]}, "structure_after_r2SCAN": {"cell_angstrom": [10.5, 10.5, 29.0], "elements": "O O O O Si Si O Si Si Si Si O O Si O O O O Si O O O Si O O O Si Si O Si Si Si Si O O O O Si O O O Si O Si O O O O Si O O O O O O Si Si O Si O O O O O Si O O O O Si O O Hf O O O O O O O O O O O O O O Hf O Hf O Hf O O Hf O O O O O Hf Hf O Hf O O O O O Hf O Hf Hf Hf O Hf O Hf O Hf O O O O O O Hf Hf Hf O Hf O O O Hf Hf Hf O O O O Hf Hf O Dy O O O Dy Dy Y O O Dy Y O Dy O O Dy O O O O", "tags": "11100110101111110100100100100100010101110111101110000011010011101010010111211112112221122211221212112121222222211222121212121112221211212112111211111111111111111111", "positions_angstrom": [[1.586, 4.233, 10.983], [0.563, 6.835, 13.01], [3.185, 2.224, 11.789], [1.158, 9.436, 7.172], [10.282, 9.322, 7.978], [7.487, 6.815, 11.769], [2.339, 0.077, 13.274], [3.871, 9.848, 6.486], [2.205, 3.471, 12.238], [7.702, 5.45, 6.438], [4.129, 0.082, 9.357], [5.407, 6.385, 15.105], [0.907, 6.68, 10.347], [5.49, 10.236, 14.004], [7.835, 5.833, 15.9], [-0.159, 4.496, 14.121], [6.388, 6.367, 6.239], [5.445, 9.871, 9.982], [8.786, 3.986, 8.831], [4.925, 8.612, 6.316], [10.232, 4.596, 9.176], [4.45, 1.598, 8.808], [5.206, 7.167, 7.0], [10.376, 8.928, 11.862], [5.641, 7.363, 8.564], [8.546, 9.056, 5.398], [6.742, 5.678, 14.652], [4.771, 2.083, 7.295], [7.656, 3.997, 5.704], [1.125, 5.167, 9.744], [1.164, 9.407, 5.56], [3.706, 4.853, 7.895], [9.131, 0.048, 5.802], [4.68, 5.06, 9.223], [3.899, 6.18, 6.959], [8.098, 3.248, 10.064], [9.299, 10.493, 7.431], [10.156, 3.011, 13.53], [7.002, 8.334, 11.467], [6.618, 4.106, 14.307], [9.624, 7.906, 7.518], [10.147, 10.288, 10.907], [4.609, 7.475, 10.862], [8.119, 2.16, 11.28], [2.996, 4.436, 13.252], [0.422, 7.996, 5.152], [3.086, 10.476, 10.581], [6.588, 5.852, 10.785], [5.364, 6.408, 9.853], [3.931, 3.467, 7.063], [6.352, 2.299, 7.162], [4.395, 0.877, 6.252], [0.125, 0.099, 5.095], [2.744, 9.601, 5.302], [0.195, 6.065, 16.049], [2.371, 0.744, 11.807], [9.46, 7.758, 5.882], [4.784, 9.516, 15.286], [7.792, 2.586, 6.509], [8.871, 6.288, 5.662], [7.386, 6.442, 13.327], [6.632, 2.066, 11.828], [9.01, 6.688, 11.264], [8.246, 1.367, 5.519], [5.473, 8.844, 11.254], [8.867, 2.793, 7.72], [0.834, 0.811, 11.255], [2.251, 5.004, 8.594], [7.91, 5.144, 8.044], [-0.021, 7.249, 11.583], [3.472, 9.816, 8.074], [10.423, 9.524, 9.527], [1.672, 5.635, 14.481], [0.19, 7.817, 17.949], [1.238, 9.35, 23.868], [5.934, 0.74, 18.62], [1.956, 9.341, 16.143], [0.199, 5.872, 19.672], [5.403, 5.918, 20.029], [6.481, 5.852, 23.871], [5.572, 7.528, 18.046], [9.779, 9.159, 14.969], [1.553, 7.6, 22.052], [9.296, 9.355, 23.819], [9.292, 5.859, 23.826], [7.876, 9.609, 16.999], [2.11, 2.378, 16.069], [5.333, 0.602, 23.44], [4.083, 4.11, 21.858], [7.925, 5.856, 22.349], [5.346, 9.217, 20.012], [4.132, 7.563, 19.71], [4.083, 0.602, 21.853], [6.809, 4.104, 22.056], [6.823, 5.811, 18.668], [6.808, 0.604, 22.055], [2.922, 5.957, 20.306], [4.039, 5.862, 23.816], [8.147, 5.795, 20.264], [2.666, 4.351, 18.397], [5.337, 4.104, 23.443], [4.191, 0.412, 19.704], [6.807, 7.604, 22.058], [4.028, 4.296, 19.755], [1.556, 0.602, 22.051], [9.335, 0.604, 21.865], [9.295, 2.354, 23.82], [6.482, 9.354, 23.871], [1.554, 4.106, 22.046], [2.671, 9.352, 22.335], [4.04, 9.355, 23.808], [9.775, 0.606, 19.802], [1.588, 9.375, 18.176], [0.09, 0.602, 23.446], [9.334, 4.106, 21.866], [5.333, 7.603, 23.444], [0.261, 9.33, 20.01], [0.091, 4.103, 23.447], [8.108, 7.429, 18.4], [0.088, 7.601, 23.45], [2.851, 9.354, 20.1], [1.237, 5.849, 23.87], [8.194, 9.486, 20.066], [1.238, 2.356, 23.862], [2.627, 7.348, 14.29], [3.367, 2.316, 20.077], [6.984, 2.455, 18.369], [2.674, 5.854, 22.338], [7.923, 9.354, 22.347], [4.04, 2.355, 23.807], [9.653, 4.132, 19.684], [6.482, 2.354, 23.867], [7.064, 10.353, 14.031], [2.677, 5.636, 16.189], [7.925, 2.354, 22.346], [9.651, 7.614, 19.762], [2.672, 2.355, 22.333], [5.616, 3.925, 18.48], [8.146, 2.2, 20.016], [9.336, 7.601, 21.865], [8.16, 4.283, 18.252], [1.393, 5.862, 17.729], [6.829, 9.166, 18.569], [4.082, 7.602, 21.855], [1.717, 2.377, 18.097], [4.815, 1.258, 14.142], [2.803, 7.556, 18.126], [0.158, 4.042, 17.824], [3.942, 7.583, 16.009], [3.076, 0.667, 15.493], [9.218, 4.019, 16.116], [4.958, 9.532, 12.611], [0.224, 2.39, 19.974], [1.14, 8.858, 13.984], [9.11, 7.68, 16.309], [3.092, 0.417, 18.012], [8.534, 0.405, 15.388], [0.264, 0.49, 18.05], [7.94, 2.135, 16.765], [5.263, 3.026, 13.068], [9.683, 2.169, 14.801], [9.127, 2.874, 12.324], [1.128, 2.595, 13.04], [8.787, 0.666, 10.941]]}, "notes_on_the_results": {"known_limit": "Where our DFT code holds a lanthanide's 4f shell in the core, it uses pslibrary's PAW files with an added f projector. That projector was set by agreement with VASP, so a repeat in VASP isn't wholly independent. "}, "run_times": ["melt and quench of 2 cells with the learned potential PET-MAD, 64 runs (164 atoms): 2,912 to 4,964 s each on 4 vCPUs (AMD EPYC, Intel Xeon).", "r²SCAN relaxation in our DFT code, 128 runs (164 atoms): 131 to 1,145 s each on 16 vCPUs (AMD EPYC, Intel Xeon).", "HSE06 single point in our DFT code, 4 runs (164 atoms): 548 to 1,209 s each on 16 vCPUs (AMD EPYC, Intel Xeon)."]}